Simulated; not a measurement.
{"formula": "HfPdGa2", "space_group": "P4/mmm", "property": "electric field gradients and quadrupole couplings", "method": {"name": "r²SCAN", "program": "our DFT code", "known_error": "In our tests on 74 crystals, 83 quadrupole couplings of various elements lay typically 10% from the measured ones, and within 25% four times in five, though small ones can be far off."}, "notes": ["The gradients are for atoms at rest. Vzz is the tensor's principal value of largest size. A coupling is the size of eQVzz/h, for the isotope's tabulated quadrupole moment Q (Stone, IAEA, INDC(NDS)-0833, 2021).", "Spin–orbit coupling is left out, which can move the gradients at and beside Hf. In our tests it moved some heavy elements' by next to nothing, and Bi's in Bi₂Se₃ by over half.", "The gradient at Pd is what is left of large parts that cancel. In our repeats of gradients over 0.3 × 10²¹ V/m² that passed our other checks, our DFT code's and VASP's sizes differed by over a quarter at 3 of 36 sites of Pd and 12 of 55 of Pt."], "caution": "Some of these results are doubtful; see the notes after them.", "values": {"sites": {"Hf": {"Vzz_1e21_V_per_m2": 5.3, "asymmetry": 0.0, "isotope": "177Hf", "quadrupole_coupling_size_MHz": 432, "highest_NQR_line_MHz": 92.5}, "Pd": {"Vzz_1e21_V_per_m2": -0.42, "asymmetry": 0.0, "isotope": "105Pd", "quadrupole_coupling_size_MHz": 6.7, "highest_NQR_line_MHz": 2.01}, "Ga": {"Vzz_1e21_V_per_m2": 7.85, "asymmetry": 0.28, "Vzz_axis": "at right angles to c", "isotope": "69Ga", "quadrupole_coupling_size_MHz": 32.5, "highest_NQR_line_MHz": 16.4}}}, "structure": {"cell": {"a": 4.045, "c": 4.011}, "sites": [["Hf", "1a", 0, 0, 0], ["Pd", "1c", 0.5, 0.5, 0], ["Ga", "2e", 0, 0.5, 0.5]], "relaxed_in": "r²SCAN", "starting_structure": "a calculated one from the Alexandria database"}, "ground_state": {"method": "r²SCAN", "program": "our DFT code", "energy_above_hull_meV_per_atom": 78, "magnetic_order": "none"}, "notes_on_the_results": {"notes": ["By Löwdin's projections, Ga's p orbital along the axis of Vzz holds 0.62 electrons, and the two across it 0.82 each on average. These counts move charge from anions to cations, so they compare only between sites with like neighbours, and to about 0.03 electron. In our tests an imbalance of under 0.2 electron followed the gradient poorly.", "At Hf and Pd, a coarser mesh of k-points may change the gradient by up to a quarter, or by 0.04 × 10²¹ V/m² where it is small.", "The remaining notes are on the crystal's structure and ground state.", "The crystal lies 78 meV per atom above another structure of this formula, one from Alexandria in space group Pnma."]}, "run_times": {"this_property": ["Our DFT code, r²SCAN single point with electric field gradients (4 atoms, 14,896 k-points): 31 s on 16 vCPUs (Intel Xeon).", "Our DFT code, r²SCAN single point with electric field gradients (4 atoms, 5,600 k-points): 54 s on 4 vCPUs (Intel Xeon).", "Our DFT code, r²SCAN single point (4 atoms, 3,168 k-points): 47 s on 4 vCPUs (Intel Xeon).", "Together these used 15 vCPU-minutes."]}}